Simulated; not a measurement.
{"formula": "HfMn2SiC", "space_group": "Cmcm", "property": "electric field gradients and quadrupole couplings", "method": {"name": "r²SCAN", "program": "dft", "known_error": "In our tests on 74 crystals, none a known magnet or with a U, 83 quadrupole couplings lay typically 10% from the measured ones, but small ones can be far off, and in four salts with nearly degenerate d orbitals Fe's Mössbauer splittings were mostly 1.6 to 3 times too large."}, "notes": ["The gradients are for atoms at rest. Vzz is the tensor's principal value of largest size. A coupling is the size of eQVzz/h, for the isotope's tabulated quadrupole moment Q (Stone, IAEA, INDC(NDS)-0833, 2021).", "Spin–orbit coupling is left out, which can move the gradients at and beside Hf. In our tests it moved some heavy elements' by next to nothing, and Bi's in Bi₂Se₃ by over half.", "The gradients are those of the magnetic state, whose order, uneven filling of the orbitals or slight distortion can give a site a gradient or an asymmetry that the structure's symmetry forbids. Where it makes a site's atoms differ, the largest is given. An NQR line leaves out the hyperfine field of that order, which would split it.", "The remaining notes are on the crystal's structure and ground state.", "r²SCAN can give a metal moments that are too large, or that the real one lacks, and can choose the wrong order."], "caution": "Some of these results are doubtful; see the notes after them.", "values": {"sites": {"Hf": {"Vzz_1e21_V_per_m2": 10.5, "asymmetry": 0.27, "isotope": "177Hf", "quadrupole_coupling_size_MHz": 857, "highest_NQR_line_MHz": 182}, "Mn": {"Vzz_1e21_V_per_m2": -2.94, "asymmetry": 0.84, "Vzz_axis": "at 30° to its shortest bond (to C)", "isotope": "55Mn", "quadrupole_coupling_size_MHz": 23.4, "highest_NQR_line_MHz": 6.36}, "Si": {"Vzz_1e21_V_per_m2": 3.24, "asymmetry": 0.77}, "C": {"Vzz_1e21_V_per_m2": -2.57, "asymmetry": 0.37}}}, "structure": {"cell": {"a": 3.399, "b": 10.715, "c": 6.917}, "sites": [["Hf", "4c", 0, 0.4654, 0.25], ["Mn", "8f", 0, 0.1664, 0.0552], ["Si", "4c", 0, 0.7414, 0.25], ["C", "4a", 0, 0, 0]], "relaxed_in": "r²SCAN", "starting_structure": "a calculated one from the Alexandria database"}, "ground_state": {"method": "r²SCAN", "program": "dft", "energy_above_hull_meV_per_atom": 200, "magnetic_order": "antiferromagnetic"}, "notes_on_the_results": {"notes": ["By Löwdin's projections, Mn's d orbitals hold 5.92 electrons, and dxy + dx²−y² − (dxz + dyz)/2 − dz² is +0.07, with z along the axis of Vzz. These counts move charge from anions to cations, so they compare only between sites with like neighbours, and to about 0.03 electron. A positive imbalance makes Vzz more positive, but uneven p orbitals, which aren't counted, often outweigh it.", "At Hf, Si and C, a coarser mesh of k-points may change the gradient by up to a quarter, or by 0.04 × 10²¹ V/m² where it is small.", "Where the asymmetry is near 1, Vzz's sign and axis say little."]}, "run_times": {"this_property": ["r²SCAN single point with electric field gradients, 2 runs (20 atoms, spin-polarised): 1.8 min (384 k-points) and 4.7 min (800 k-points) on 16 vCPUs (Intel Xeon).", "r²SCAN single point (20 atoms, 384 k-points, spin-polarised): 2.0 min on 16 vCPUs (Intel Xeon).", "Together these used 2.3 vCPU-hours."]}}